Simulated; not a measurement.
{"step": "Si–H–Si → Si–Si + H on a nearby anion, in a cell of charge +1", "site": "a vacancy of O", "place": "1.2 Å into the amorphous SiO₂ from interface 1, amorphous La₂O₃ under amorphous SiO₂", "stack": "amorphous La₂O₃ on amorphous SiO₂", "series": ["the reactions of one O vacancy (at O38, a vacancy of O) in a stack of amorphous La₂O₃ on amorphous SiO₂, by the reagent", "the step Si–H–Si → Si–Si + H on a nearby anion, in a cell of charge +1, at the O vacancy of amorphous SiO₂ in a stack of amorphous La₂O₃ on amorphous SiO₂, by its depth at interface 1, amorphous La₂O₃ under amorphous SiO₂"], "model": "The clean cell has 195 atoms and is 11.0 × 11.0 Å in the plane. It repeats 13 Å of amorphous La₂O₃ and 13 Å of amorphous SiO₂, with no vacuum. The periodic stack has 13 Å of amorphous La₂O₃ and 13 Å of amorphous SiO₂, with two abrupt interfaces and no hydrogen. Both glasses were melted and quenched together, with walls to keep their cations from mixing, on the learned potential NEP89, and then annealed on the learned potential PET-MAD, while a restraint kept the layers from polarising along the normal. This one was chosen from 8 that r²SCAN relaxed, by their energies, gaps, built-in fields and odd coordinations. r²SCAN aged it by keeping whichever of 280 local disturbances lowered it, and relaxed its atoms and its period at a fixed area. It is one model of many possible local structures.", "method": "Plane-wave PAW DFT in our DFT code, with waves that fade out about a cutoff of 510 eV and end at 561, the one k-point (¼, ¼, ¼) and 0.01 eV of Gaussian smearing. A model of springs sketched routes for this step, with its possible partners and the sides from which they meet. A learned potential followed those, and proposed 4 routes. The meta-GGA r²SCAN took a single point at each one's top, and relaxed the ends of the lowest 3, with all atoms free in a fixed lattice. It ran a climbing-image nudged elastic band of five inner images on 1 of them. The screened hybrid HSE06 then relaxed that route's ends and band again. The values in the double range-separated hybrid HISS are single points on HSE06's structures. A charge's periodic images are removed by this study's own solution of Komsa and Pasquarello's model for layered dielectrics. A band edge is the bulk's in the same functional, lined up by the potential in its layer. Every functional's start, top and end were solved with a search for lower electronic states. This is one step at one site of one model, and another mechanism can be lower. The energies have no vibrations, tunnelling or temperature.", "known_errors": "Against 10 measured activation energies of H₂'s reaction with dangling bonds and of the H's loss, with zero-point terms, HSE06 was 0.35 eV off on average (16% of their size). That missed our marks, but beat predicting no change between like cases. The others' mean misses were: HISS 0.36 eV (17%), r²SCAN 0.39 eV (18%). At the Si and Ge of a channel, its barriers counted from H₂ in the gas were on average 0.33 eV too low (21%), and its energies to free an H atom 0.48 eV too high (18%). Some of the measured barriers count from H₂ dissolved in the oxide, which could move that first error by 0.1 eV (6%) either way. Those are all in Si, SiGe, SiC or SiO₂, and no other material's, passivant's or step's energy was checked. In 162 cases drawn at random, a wider search from another seed found a top over 0.1 eV lower in r²SCAN for 11, by up to 1.05 eV (65% of its barrier). In 124 cases, VASP's r²SCAN barrier on the same structures differed by 0.01 eV on average (0.9%).", "notes": ["In r²SCAN the program warned that an end may lie above its minimum, which would make the barrier from it too low.", "In r²SCAN the path dips at least 0.08 eV under its end on that side of the top, so the barrier from that dip is higher.", "In r²SCAN another route's end, with the products placed otherwise, lies 1.11 eV under this one's, so the barrier from there is that much higher.", "The two paths differ in whether La34–O64 changes, so some of the functionals' spread may come from that."], "conventions": "The reaction energy is the end's less the start's. Each is this route's own local minimum, with the reactants or the products side by side, and their lowest form can lie well under it. Atoms keep their numbers in the clean stack, but for added ones and the site's own H, which follow those, and z runs across the layers. Each near atom is given in one periodic image, so a bond may cross the cell's edge. An IAO charge is an atom's charge in our DFT code's intrinsic atomic orbitals. This thin cell's gap is wider than the bulk's, so it can hold a carrier on atoms that it would leave in a thick layer.", "bonds_in_HSE06": {"broken": ["La34–O64", "Si102–H196", "Si107–H196"], "formed": ["La1–H196", "O64–H196", "Si102–Si107"]}, "barrier_eV": {"HSE06": 2.02, "HISS": 2.2, "r²SCAN": 1.99}, "reverse_barrier_eV": {"HSE06": 1.92, "HISS": 2.04, "r²SCAN": 1.71}, "reaction_energy_eV": {"HSE06": 0.1, "HISS": 0.16, "r²SCAN": 0.27}, "agreement_of_the_functionals": {"spread_of_the_barrier": "0.21 eV, or 10% of HSE06's barrier", "all_give_the_reaction_energy_one_sign": true}, "paths": {"HSE06": {"distance_along_it_angstrom": [0.0, 1.83, 3.32, 4.46, 5.63, 6.64, 7.92], "uncorrected_energy_eV": [0.0, 0.02, 2.05, 0.39, 0.11, 0.18, 0.12], "lengths_angstrom": {"La1–H196": [4.66, 4.66, 3.5, 2.72, 2.52, 2.53, 2.53], "La34–O64": [2.74, 2.76, 2.92, 2.93, 3.07, 3.1, 3.18], "O64–H196": [2.48, 2.48, 1.32, 0.97, 1.01, 1.01, 1.01], "Si102–Si107": [3.12, 3.16, 2.87, 2.48, 2.44, 2.44, 2.43], "Si102–H196": [1.67, 1.65, 1.8, 2.56, 3.07, 3.06, 3.05], "Si107–H196": [1.65, 1.66, 1.62, 2.12, 2.19, 2.2, 2.2]}}, "r²SCAN": {"distance_along_it_angstrom": [0.0, 0.99, 1.93, 2.98, 4.1, 5.13, 6.47], "uncorrected_energy_eV": [0.0, 0.01, 0.17, 2.01, 0.48, 0.22, 0.29], "lengths_angstrom": {"La1–H196": [4.66, 4.65, 4.32, 3.49, 2.72, 2.52, 2.53], "O64–H196": [2.48, 2.48, 2.3, 1.33, 0.97, 1.02, 1.02], "Si102–Si107": [3.14, 3.15, 3.19, 2.85, 2.48, 2.44, 2.44], "Si102–H196": [1.67, 1.66, 1.6, 1.8, 2.56, 3.04, 3.05], "Si107–H196": [1.65, 1.65, 1.62, 1.62, 2.12, 2.19, 2.2]}}}, "hydrogen's_vibrations_in_r²SCAN": {"moving_atoms_with_all_others_held": ["H196"], "harmonic_modes_per_cm": {"start": [838, 1022, 1762], "top": ["1242i", 641, 1897], "end": [912, 1324, 2674]}, "zero_point_energy_to_add_eV": {"barrier": {"H": -0.067, "D": -0.048}, "reverse_barrier": {"H": -0.147, "D": -0.104}, "reaction_energy": {"H": 0.08, "D": 0.057}}}, "rates": {"about": "Estimates as (kT/h) exp(−barrier/kT), with any zero-point term above, and with no entropy or tunnelling. They are for atoms that already lie as at that end, so the supply of a reactant isn't in them. A barrier under 0.15 eV has none, nor has a path with no top between its ends, or an end that is held or that lies over a dip. The isotope ratio is from the harmonic partition functions of the modes above. An error of 0.1 eV is a factor of 18 at 125 °C, and of 6 at 400 °C.", "forward at 125 °C": {"log10_per_second": {"HSE06": -11.8, "HISS": -14.1, "r²SCAN": -11.4}, "spread_in_decades": 2.7, "rate_over_that_with_D_for_every_moving_H": 1.8}, "forward at 400 °C": {"log10_per_second": {"HSE06": -1.5, "HISS": -2.8, "r²SCAN": -1.3}, "spread_in_decades": 1.5, "rate_over_that_with_D_for_every_moving_H": 1.5}, "reverse at 125 °C": {"log10_per_second": {"HSE06": -9.5, "HISS": -11.0, "r²SCAN": -6.9}, "spread_in_decades": 4.1, "rate_over_that_with_D_for_every_moving_H": 3.4}, "reverse at 400 °C": {"log10_per_second": {"HSE06": -0.1, "HISS": -1.0, "r²SCAN": 1.4}, "spread_in_decades": 2.4, "rate_over_that_with_D_for_every_moving_H": 2.1}}, "electrons_in_HSE06": {"gap of amorphous La₂O₃, eV": 4.72, "start": {"iao_charges": {"H196": -0.25, "Si107": 1.67, "Si102": 1.69, "O64": -0.87}, "localised orbitals over the valence edge of amorphous La₂O₃": [{"eV": 4.37, "spin": "both", "filling": 0.0, "largest_shares": {"H196": 0.25, "Si102": 0.17, "Si107": 0.16, "O185": 0.06}}]}, "top": {"iao_charges": {"H196": 0.15, "Si107": 1.56, "Si102": 1.44, "O64": -0.84}, "localised orbitals over the valence edge of amorphous La₂O₃": [{"eV": 4.39, "spin": "both", "filling": 0.0, "largest_shares": {"Si107": 0.3, "H196": 0.2, "Si102": 0.07, "O180": 0.07}}]}, "end": {"iao_charges": {"H196": 0.38, "Si107": 1.33, "Si102": 1.37, "O64": -0.8}, "localised orbitals over the valence edge of amorphous La₂O₃": [{"eV": 5.31, "spin": "both", "filling": 0.0, "largest_shares": {"Si107": 0.1, "Si102": 0.07, "La5": 0.07, "O185": 0.04}}]}}, "ends_in_HSE06": {"start": [{"atom": "H196", "bonds_angstrom": {"Si107": 1.646, "Si102": 1.674}, "bond_angles_degrees": [140.5]}, {"atom": "Si107", "bonds_angstrom": {"O64": 1.559, "O185": 1.61, "O180": 1.617, "H196": 1.646}, "bond_angles_degrees": [98.6, 101.4, 108.7, 108.9, 116.8, 119.9]}, {"atom": "Si102", "bonds_angstrom": {"O63": 1.562, "O46": 1.601, "O183": 1.614, "H196": 1.674}, "bond_angles_degrees": [96.0, 96.8, 112.9, 113.0, 114.5, 121.0]}, {"atom": "O64", "bonds_angstrom": {"Si107": 1.559, "La1": 2.441, "La34": 2.737}, "bond_angles_degrees": [96.3, 128.9, 134.8]}], "end": [{"atom": "H196", "bonds_angstrom": {"O64": 1.008, "La1": 2.526}, "bond_angles_degrees": [79.7]}, {"atom": "Si107", "bonds_angstrom": {"O185": 1.623, "O180": 1.638, "O64": 1.689, "Si102": 2.43}, "bond_angles_degrees": [90.7, 103.1, 103.8, 113.0, 115.3, 129.1]}, {"atom": "Si102", "bonds_angstrom": {"O63": 1.602, "O46": 1.648, "O183": 1.65, "Si107": 2.43}, "bond_angles_degrees": [102.3, 106.0, 107.5, 108.9, 113.9, 117.7]}, {"atom": "O64", "bonds_angstrom": {"H196": 1.008, "Si107": 1.689}, "bond_angles_degrees": [106.8]}]}, "near_atoms_in_HSE06_angstrom": {"start": {"H196": [-0.29, 0.83, 1.19], "O64": [0.9, 0.15, -0.87], "Si107": [1.03, 1.19, 0.29], "Si102": [-1.7, -0.08, 1.12], "O63": [-2.14, -0.48, -0.32], "O46": [-1.16, -1.32, 1.98], "O185": [2.34, 1.08, 1.22], "O180": [0.72, 2.75, 0.01], "O190": [-1.18, 1.9, -2.65], "La34": [-1.07, -0.54, -2.63], "O183": [-2.65, 1.04, 1.79], "O157": [1.93, -2.58, 0.48], "La1": [2.58, -1.41, -1.72], "La5": [-1.8, 3.32, -1.01], "Si101": [2.98, 0.27, 2.51], "Si124": [-1.47, -2.9, 2.31], "O136": [1.73, 0.02, 3.49], "O126": [1.44, -1.12, -3.6], "O161": [3.6, -1.09, 1.96], "Si94": [1.58, 3.83, -1.0], "La36": [0.5, -4.18, -0.67], "O166": [2.7, 2.96, -1.76], "Si120": [3.38, -2.51, 1.18], "Si125": [-4.06, 1.6, 1.06], "O186": [-3.73, 2.23, -0.4], "O172": [-2.72, -3.36, 1.41], "La15": [-4.49, -1.5, -0.75], "O140": [-5.07, 0.41, 0.72]}, "top, those over 0.1 Å from the start": {"H196": [0.0, 0.0, 0.0], "O64": [1.03, 0.15, -0.82], "Si107": [0.98, 1.22, 0.39], "Si102": [-1.52, -0.05, 0.96], "O63": [-2.12, -0.67, -0.38], "O185": [2.28, 1.12, 1.33], "O190": [-1.11, 1.7, -2.16], "O183": [-2.47, 1.16, 1.53], "La1": [2.6, -1.44, -1.85], "La5": [-1.8, 3.35, -0.84], "O126": [1.26, -1.15, -3.66], "Si125": [-3.99, 1.59, 0.95], "O186": [-3.8, 2.24, -0.53], "La15": [-4.42, -1.49, -0.82], "O140": [-4.96, 0.36, 0.69]}, "end, those over 0.1 Å from the start": {"H196": [1.18, -0.98, 0.07], "O64": [1.05, -0.14, -0.48], "Si107": [0.68, 1.11, 0.6], "Si102": [-1.5, 0.12, 1.02], "O63": [-2.13, -0.37, -0.37], "O46": [-1.12, -1.25, 1.85], "O185": [1.98, 1.16, 1.56], "O180": [0.65, 2.58, -0.12], "O190": [-1.15, 1.79, -2.71], "La34": [-1.18, -0.64, -2.68], "O183": [-2.58, 1.16, 1.71], "O157": [1.88, -2.46, 0.41], "La1": [2.71, -1.49, -1.87], "La5": [-1.79, 3.21, -1.04], "Si101": [2.9, 0.29, 2.59], "Si124": [-1.45, -2.79, 2.22], "O136": [1.89, -0.21, 3.71], "O161": [3.54, -0.96, 1.81], "Si94": [1.56, 3.7, -1.03], "O172": [-2.69, -3.32, 1.32]}}, "run_times": ["r²SCAN relaxation in our DFT code (195 atoms): 94 s on 16 vCPUs (AMD EPYC).", "r²SCAN single point with a search for lower states in our DFT code, 4 runs (195 atoms): 114 to 210 s each on 16 vCPUs (AMD EPYC, Intel Xeon).", "sketches of the reaction's routes from a model of springs: 4 s on 2 vCPUs (AMD EPYC).", "searches for saddles and their ends with a learned potential, and not DFT (195 atoms): 38 s on one shared H100.", "r²SCAN single point in our DFT code, 4 runs (195 atoms): 44 to 91 s each on 16 vCPUs (AMD EPYC, Intel Xeon).", "r²SCAN relaxation of a reaction's end in our DFT code, 6 runs (195 atoms): 188 to 379 s each on 16 vCPUs (AMD EPYC, AMD EPYC 9755, Intel Xeon, Intel Xeon Platinum 8488C).", "r²SCAN elastic band in our DFT code (195 atoms): 900 s on 16 vCPUs (AMD EPYC).", "HSE06 relaxation in our DFT code (195 atoms): 438 s on 16 vCPUs (AMD EPYC).", "HSE06 single point with a search for lower states in our DFT code (195 atoms): 28 s on one H200.", "HSE06 relaxation of a reaction's end in our DFT code, 2 runs (195 atoms): 1,026 to 1,360 s each on 16 vCPUs (Intel Xeon).", "HSE06 elastic band in our DFT code (195 atoms): 5,015 s on 32 vCPUs (Intel Xeon).", "HSE06 single point with a search for lower states in our DFT code, 3 runs (195 atoms): 536 to 1,041 s each on 32 vCPUs (AMD EPYC, Intel Xeon).", "HISS single point with a search for lower states in our DFT code, 3 runs (195 atoms): 545 to 714 s each on 32 vCPUs (AMD EPYC).", "HISS single point with a search for lower states in our DFT code (195 atoms): 43 s on one H200.", "r²SCAN displacements of hydrogen in our DFT code, 3 runs (195 atoms): 193 to 340 s each on 16 vCPUs (AMD EPYC, Intel Xeon)."]}